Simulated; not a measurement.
{"step": "MoCl4* → MoCl3* + Cl*", "covered_by": "I*, 8 in the cell, or 5.9 a nm²", "face": "Mo₃Si(110)", "about": "Part of a network of reactions for the thermal atomic layer deposition of Mo3Si on itself. The slab was cut from the crystal at rev-vdW-DF2's lattice (a = 4.891 Å), and is 6.7 Å thick, with its lowest 44% of atoms held and Si outermost. In rev-vdW-DF2 it had the lowest surface energy of 15 endings of 5 low-index faces that aren't polar, each in its smallest cell, at chemical potentials midway between those of the film's equilibria with its two neighbouring solids. In rev-vdW-DF2's tests of this slab with Cl, CO and an adatom, a finer k-mesh than the energies' moved an energy of adsorption by up to 0.008 eV (0.5%), a wider cell (where the site was the same) by 0.005 eV (0.3%), and more held layers by 0.05 eV (3.1%), where the percentages are of those energies' mean size.", "method": "Plane-wave PAW DFT in our DFT code. rev-vdW-DF2 made the structures and vibrations, from starts that learned potentials proposed, and r²SCAN+rVV10, optB88-vdW and RPBE are single points on those structures. optB88-vdW is close kin to rev-vdW-DF2, so their agreement shows little. RPBE has no dispersion, so it binds large fragments too weakly, to the slab and to each other. A star marks what is adsorbed. Energies are electronic, with no zero-point energy unless they say so. PET-MAD ran with D3 dispersion. The slab is Mo48Si24, with its lowest 32 atoms held, in a cell of 1.35 nm² by 25 Å, with a dipole correction. Its k-mesh is 2×2 shifted for structures and 3×3 shifted for energies, which are extrapolated from a Gaussian smearing of 0.2 eV. Each energy had a search for lower electronic states. rev-vdW-DF2's also tested for a magnet, and the other methods have spin only where it found one. In a bond or a structure the slab's atoms are marked (s) and the layer's (l), and z is from the slab's highest atom under the layer alone. Atoms count as bonded within 1.22 times the sum of their covalent radii plus 0.1 Å, and hollows of different stacking aren't told apart. Wavenumbers are with the slab held still, so by the reduced mass the stretch of a bond to one of its atoms is too low, by up to about half where that atom is much the lighter. The layer is held still too, so the stretch of a heavy atom's bond to one of its light atoms can be several times too low. The layer's copies are spectators, and whatever the equation names is added to them. Every structure has that same count, which stay whole on the slab but are arranged anew, and its energy is taken against the layer alone, as its own search arranged it, which needn't be the lowest way. What is added can squeeze the spectators into the rest of a small cell, which can cost more than on a wide face at this coverage. Only a metal atom that is added, bare or in a complex, may bond to spectators, and not if one of its ligands is their like. Any other bond to one counts as another species, and so as another step. Whether such a layer would form, or last at a process's temperature, isn't tested here. Each reactant and product is at its lowest found, in a cell of its own with the whole layer. But MoCl4* was sought by landing the free molecule, so a lower form may lie behind a barrier. A path may pass through such a form, and the values still count from the given one.", "the_layer_alone_in_rev-vdW-DF2": {"copies_by_their_bonds": {"I to 1 Mo and 1 Si": 8}}, "search": "The learned potential PET-MAD began 18 scans and 40 guesses with the bonds half made, tried tops in 64 further arrangements of the spectators, and refined the lowest. DFT tried 3 of its lowest paths, and a lower one may exist. Moves between sites, of the spectators too, are taken to be faster than the step.", "known_errors": ["Against 15 barriers of small molecules on Ru, Rh, Ir and NiAl, derived from measurements (three are those of functionals that match molecular beams, one of them RPBE), the mean absolute error was 0.41 eV (46% of the mean size) in rev-vdW-DF2, 0.50 (55%) in r²SCAN+rVV10, 0.35 (39%) in optB88-vdW and 0.16 (18%) in RPBE. On average rev-vdW-DF2 put the 7 from the gas 0.56 eV (77%) too low, the 5 splittings on the surface 0.29 eV (31%) too low and the 3 recombinations 0.28 eV (22%) too high. In rev-vdW-DF2, 29 differences between them of over 0.2 eV (0.87 on average) were 58% off, and 86% had the right sign. So rev-vdW-DF2 missed our pass mark (0.2 eV and 25%, with differences under 50% off and 85% right in sign). RPBE met it. Trends between faces are barely tested. No measured case had a halogen, a precursor or a large ligand, or was on Mo or a silicide.", "In all 26 whole reactions that were checked against tabulated enthalpies (of metal halides, carbonyls and RuO₄), all four methods put the way from the gaseous precursor to the film too far uphill, by a mean 1.6 to 1.9 eV a molecule (47% to 57% of the mean size). Their spread doesn't show this error, and how it's shared among the steps is unknown.", "That check is of clean faces. Among spectators only two values were checked, water's binding among O on Ru and CO's barrier to burning among O on Rh (with 0.44 of a layer, against the measured 0.5), and the mean absolute error was 0.18 eV (20% of the mean size) in rev-vdW-DF2, 0.33 (37%) in r²SCAN+rVV10, 0.18 (21%) in optB88-vdW and 0.27 (30%) in RPBE. These are too few for a pass.", "A lower arrangement may exist. A fragment that is no step's reactant has seldom had such a start.", "Of 161 random states and tops on covered faces, a search twice as long from another seed found one lower by over 0.1 eV for 29 (18%), by 1.12 eV at most, and only a higher one for 25. It found one for 1 of the 2 that had none.", "In 14 random cases with no spin in the narrower cells, VASP's r²SCAN+rVV10 gave the saddles' heights over their two ends within 0.008 eV of this program's on average (1.0% of their mean size), and 0.04 eV at worst."], "outcome": "The top is a saddle that was converged on DFT's forces, with a negative curvature along its mode. DFT relaxations from its two sides gave the structures before and after it. Those could stop at 0.05 eV/Å, so either may be a shelf and no true minimum.", "top_above_the_reactants_eV": {"covered": {"r²SCAN+rVV10": 0.93, "RPBE": 1.5}, "clean": {"rev-vdW-DF2": 0.12, "r²SCAN+rVV10": 0.12, "optB88-vdW": 0.17, "RPBE": 0.19}}, "top_above_the_free_molecule_eV": {"covered": {"r²SCAN+rVV10": 0.49, "optB88-vdW": 0.37, "RPBE": 1.91, "signs": "agree"}, "clean": {"rev-vdW-DF2": -3.16, "r²SCAN+rVV10": -2.86, "optB88-vdW": -3.04, "RPBE": -1.25}}, "rise_of_the_top_from_the_clean_face_eV": {"r²SCAN+rVV10": 3.35, "optB88-vdW": 3.41, "RPBE": 3.16, "signs": "agree"}, "rates": {"about": "By transition-state theory, at kT/h over the highest in free energy of the top and the two sides, with no tunnelling, diffusion or count of equivalent paths. Where two fragments meet, a constant is per site, and is to be multiplied by both coverages. The adsorbate's atoms vibrate harmonically on a rigid slab, with imaginary modes and those under 50 cm⁻¹ raised to that, which understates the entropy of what is loosely bound. They leave out the layer's own vibrations and the entropy of its arrangements. The products apart have no energy here, so no rise to them is counted.", "°C": [200, 300, 400], "forward": {"rev-vdW-DF2_zero_point_change_to_the_top_eV": 0.0, "rev-vdW-DF2_prefactor_over_the_top_at_300_°C_per_s": "2.0e+11", "log10_rate_constant_per_s": {"rev-vdW-DF2": [2.0, 3.6, 4.7], "r²SCAN+rVV10": [1.4, 3.2, 4.4], "optB88-vdW": [1.9, 3.5, 4.7], "RPBE": [-4.7, -1.9, 0.1], "range": [6.7, 5.5, 4.6], "range_without_RPBE": [0.6, 0.4, 0.3]}}, "from_the_gas": {"about": "Of an ideal gas that is trapped at every collision, and then either leaves or takes this step, on 15 sites a nm². It assumes a free way to where the path begins, which may be a ready hole in the layer, so the real chance may be orders of magnitude lower.", "collisions_per_site_and_s_at_10_Pa": [5200.0, 4800.0, 4400.0], "log10_chance_per_collision_if_the_way_in_is_free": {"rev-vdW-DF2": [-11.6, -10.4, -9.6], "r²SCAN+rVV10": [-11.4, -10.3, -9.5], "optB88-vdW": [-10.2, -9.3, -8.6], "RPBE": [-26.5, -22.8, -20.1], "range": [16.3, 13.5, 11.5], "range_without_RPBE": [1.4, 1.1, 1.0]}}}, "in_rev-vdW-DF2": {"apart": {"MoCl4*": "it lies clear of the slab; Mo to a spectator's I", "Cl*": "Cl to 1 Si"}, "along_the_path": {"before": {"eV_against_the_top_on_the_structures_mesh": -0.39, "parting_Mo1–Cl2_Å": 2.32, "bonded": "Cl to 1 Si; Mo to a spectator's I (×2)"}, "top": {"eV_against_the_top_on_the_structures_mesh": 0.0, "parting_Mo1–Cl2_Å": 3.32, "bonded": "Cl to 1 Mo and 1 Si; Mo to a spectator's I (×2)"}, "after": {"eV_against_the_top_on_the_structures_mesh": -0.02, "parting_Mo1–Cl2_Å": 3.79, "bonded": "Cl to 1 Mo and 1 Si; Mo to a spectator's I (×2)"}}, "at_the_top": {"bonds_to_the_slab_Å": {"Cl2–Si(s)": [2.2], "Cl2–Mo(s)": [2.66]}, "own_bonds_Å": {"Mo1–Cl3": 2.31, "Mo1–Cl4": 2.27, "Mo1–Cl5": 2.24}, "bader_charge_e": -0.53, "bader_charges_e": {"Mo1": 1.51, "Cl2": -0.7, "Cl3": -0.47, "Cl4": -0.45, "Cl5": -0.42}, "work_function_eV": {"the_layer_alone": 4.83, "with_it": 5.58}, "moment_of_the_cell_μB": 2.14, "wavenumbers_cm-1": "28i 47 63 78 78 92 117 129 141 145 159 261 336 369 396", "to_the_nearest_spectators_Å": ["Mo1–I(l) 2.72", "Mo1–I(l) 2.86", "Cl2–I(l) 3.36"], "structure_Å": "Mo1 0.00 0.00 4.00; Cl2 -0.63 2.25 1.64; Cl3 -1.82 0.06 5.43; Cl4 0.59 2.07 4.73; Cl5 1.04 -1.65 5.10; Mo(s) -1.09 3.48 -0.68; Si(s) 0.54 1.50 -0.06; I(l) -1.77 -1.28 2.36; I(l) 2.33 0.10 2.35; I(l) -3.35 3.91 2.74"}}, "notes": ["MoCl4* is bound differently on the clean face (Mo to 3 Mo and 1 Si; Cl to 1 Si (×2); Cl to 1 Mo (×2)), so the two faces' values are of unlike states.", "The top's structure and vibrations were found without spin. Its single point has spin, which lowers it by 0.32 eV in rev-vdW-DF2.", "The two faces' tops are bound in unlike ways, so their difference includes a change of path.", "In RPBE the reactant lies above the free molecule at this structure, so barriers and rates from that state mean little there."], "doubts": ["Some of these results are doubtful; see the notes after them."], "notes_on_the_results": {"doubts": ["On PET-MAD 41 of 112 starts of MoCl4* on the clean face broke up, so it may split as it lands. Its state is only the lowest that stayed whole."]}, "run_times": ["a search for a fragment's layers with the learned potential PET-MAD (84 atoms): 1,198 s on 16 vCPUs (AMD EPYC).", "anneals by molecular dynamics, and relaxations with a learned potential, and not DFT (80 atoms): 90 s on one shared H100.", "relaxations with a learned potential, and not DFT (80 atoms): 1 s on one shared H100.", "rev-vdW-DF2 relaxation of a slab in our DFT code, 3 runs (80 atoms): 91 to 98 s each on 16 vCPUs (AMD EPYC).", "rev-vdW-DF2 single point on a slab in our DFT code, with a search for lower electronic states, 4 runs (80 to 85 atoms): 34 to 1,128 s each on 16 vCPUs (AMD EPYC, Intel Xeon).", "a search for a fragment's poses with the learned potential PET-MAD (77 atoms): 916 s on 16 vCPUs (AMD EPYC).", "a search for a step's saddles with the learned potential PET-MAD, 2 runs (77 to 85 atoms): 962 to 1,193 s each on 16 vCPUs (AMD EPYC).", "a search for a fragment's poses among spectators with the learned potential PET-MAD (85 atoms): 499 s on 16 vCPUs (AMD EPYC).", "rev-vdW-DF2 search for a saddle and its ends in our DFT code, with the learned potential PET-MAD choosing the steps, 2 runs (85 atoms): 1,638 to 2,380 s each on 16 vCPUs (Intel Xeon).", "r²SCAN+rVV10 single point on a slab in our DFT code, with a search for lower electronic states, 2 runs (80 to 85 atoms): 178 to 608 s each on 16 vCPUs (AMD EPYC).", "optB88-vdW single point on a slab in our DFT code, with a search for lower electronic states, 2 runs (80 to 85 atoms): 66 to 400 s each on 16 vCPUs (AMD EPYC, Intel Xeon).", "RPBE single point on a slab in our DFT code, with a search for lower electronic states, 2 runs (80 to 85 atoms): 44 to 289 s each on 16 vCPUs (AMD EPYC).", "rev-vdW-DF2 force constants of an adsorbate by finite differences in our DFT code (85 atoms): 711 s on 16 vCPUs (AMD EPYC)."]}